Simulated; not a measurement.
{"material": "CoAl(110) on HfC(110) (rock salt structure)", "family": "metal films on conducting carbides and nitrides", "design": {"metal": "CoAl(110)", "substrate": "HfC(110)"}, "interface": "CoAl(110) on HfC(110) (rock salt structure)", "metal_structure": "caesium chloride", "model": "A clean film on a clean face, at 0 K. It is strained to a common cell with at least six of its atoms to a layer, and never to a smaller one or a multiple of that, even where the two lattices match, so it usually meets the face at many different sites. The work of adhesion is the work to part them, or twice the metal's surface energy if that is less. The contact angle follows from it by the Young–Dupré equation.", "method": "r²SCAN+rVV10 with PAW at 450 eV, in the DFT code. The learned potential PET-MAD searched for the face's reconstruction and the film's placing, and DFT relaxed the lowest that it found, with the ceramic's lower half held and the film's outer layers rigid. There is no dipole correction. The ceramic's surface energy is that of the lowest reconstruction that PET-MAD found in short searches of the face's smallest cell and of larger ones, by r²SCAN+rVV10, with its own PAW datasets and a smooth cutoff centred on 390 eV. It was relaxed on the slab's top, and the underside's share was taken off, so that the value is for a slab with it on both faces. A longer search might lower it. Each material's crystal, the ceramic's surface energy, the metal's and an insulator's band edges were calculated once beforehand, and aren't among this design's timed runs. The crystals and edges are from the DFT code, and a surface energy whose method isn't given above is from the DFT code.", "check_against_measurements": {"summary": "The work of adhesion was compared with published wetting, mostly read at second hand (Samsonov 1980, Xiao 1996, Nicholas 1998, Frage 2002, and others). Nearly all is of liquid drops, whose works were divided by 0.78, the median ratio of the liquids' measured tensions to the calculated surface energies. Only six pairs on these crystals were scored, too few for a verdict. Changes between Ag, Cu, Co and Ni on TiN were 0.89 J/m² off, against 1.68 for predicting none. The one change of substrate was 2.7 J/m² off, against a single doubtful angle for Co on ZrN, so the least change is supported only for a change of metal. On TiN and TiC, Ag, Cu, Co and Sn came out 0.5 to 1.2 J/m² too high. Pairs that reacted in the laboratory or were disputed were left out, though some are allowed here, such as Co on TiC. The angle was not scored, and the height is unchecked. Those six are all on the rock salt structure. Two that were found later, Cu on Mo₂C and Ag on Ti₂SnC, were missed by 0.1 and 0.2 J/m². The second was calculated to wet fully, so its value is just twice silver's surface energy. The other structures are unchecked, as are films of Sb, Bi and compounds.", "properties": {"work of adhesion": {"bar": "missed, with an error in a change of 1.30 J/m² where at most 0.45 was allowed, on 4 independent changes where 8 were needed", "least_change_taken_as_resolved": "1.5 J/m²"}}}, "warnings": ["The film is perfectly ordered, and none of its elements is let gather at a face. Its contact angle is only formal."], "caution": "Some of these results are doubtful; see the notes after them.", "work_of_adhesion_J_per_m2": null, "work_to_part_J_per_m2": null, "work_to_part_before_sides_relax_J_per_m2": null, "work_to_part_by_PET_MAD_J_per_m2": null, "given_back_as_sides_relax_J_per_m2": null, "contact_angle_degrees": null, "metal_surface_energy_J_per_m2": 2.67, "ceramic_surface_energy_mean_of_both_faces_J_per_m2": 3.9, "first_layer_above_highest_ceramic_atom_angstrom": 1.97, "first_layer_to_nearest_ceramic_atom": {"Al–C": {"least_angstrom": 2.13, "mean_angstrom": 2.76, "film_atoms": 4, "film_atoms_near_the_least": 2, "near_means_within_angstrom": 0.35}, "Al–Hf": {"least_angstrom": 2.67, "mean_angstrom": 2.92, "film_atoms": 4, "film_atoms_near_the_least": 2, "near_means_within_angstrom": 0.35}, "Co–C": {"least_angstrom": 1.85, "mean_angstrom": 2.66, "film_atoms": 4, "film_atoms_near_the_least": 2, "near_means_within_angstrom": 0.35}, "Co–Hf": {"least_angstrom": 2.49, "mean_angstrom": 2.78, "film_atoms": 4, "film_atoms_near_the_least": 3, "near_means_within_angstrom": 0.35}}, "in_the_top_angstrom_of_a_cell_of_the_bare_face": "1 C and 1 Hf, for the reconstruction under the film", "area_angstrom2": 45.5, "film_principal_strains": [0.0063, 0.0063], "angle_as_laid_between_film_shortest_in_plane_bond_and_face_shortest_repeat_degrees": 0.0, "k_mesh": [5, 3, 1], "crystals": ["CoAl is indexed in Pm-3m, with a = 2.818 Å, as DFT relaxed it. It started from the Materials Project's entry mp-284, which PET-MAD relaxed first."], "structure_relaxed_by_PET_MAD": {"cell_angstrom": [[3.274, 4.63, 0.0], [-6.548, 4.63, 0.0], [0.0, 0.0, 25.681]], "elements": ["C", "C", "C", "Hf", "Hf", "Hf", "C", "C", "C", "Hf", "Hf", "Hf", "C", "C", "C", "Hf", "Hf", "Hf", "C", "C", "C", "Hf", "Hf", "Hf", "C", "C", "C", "Hf", "Hf", "Hf", "Al", "Al", "Al", "Al", "Co", "Co", "Co", "Co", "Al", "Al", "Al", "Al", "Co", "Co", "Co", "Co", "Al", "Al", "Al", "Al", "Co", "Co", "Co", "Co", "Al", "Al", "Al", "Al", "Co", "Co", "Co", "Co"], "positions_angstrom": [[-3.274, 6.945, 5.5], [0.0, 2.315, 5.5], [0.0, 6.945, 5.5], [-3.274, 4.631, 5.58], [-0.0, 0.001, 5.58], [-0.0, 4.631, 5.58], [-1.638, 4.631, 7.022], [-4.912, 4.631, 7.022], [1.637, 4.631, 7.022], [-1.637, 6.946, 7.056], [1.637, 2.316, 7.056], [-1.637, 2.316, 7.056], [-3.274, 6.945, 8.716], [-0.0, 2.315, 8.716], [-3.274, 2.315, 8.716], [-3.274, 4.63, 8.716], [0.0, 0.0, 8.716], [0.0, 4.63, 8.716], [-1.64, 4.627, 10.361], [-4.9, 4.618, 10.374], [1.623, 4.645, 10.38], [-1.65, 6.963, 10.382], [1.639, 2.317, 10.322], [-1.622, 2.299, 10.385], [-3.337, 6.945, 11.982], [0.088, 2.313, 11.991], [-0.017, 6.949, 12.063], [-3.226, 4.614, 11.869], [-0.001, 0.002, 11.904], [-0.06, 4.646, 11.882], [2.483, 6.956, 13.893], [-0.809, 9.314, 14.391], [0.973, 4.572, 14.358], [-2.356, 6.932, 13.834], [0.063, 6.936, 13.97], [3.365, 4.624, 14.402], [1.701, 9.263, 14.251], [4.938, 6.939, 13.165], [0.887, 8.072, 16.162], [4.185, 5.838, 16.205], [-0.729, 5.802, 16.159], [2.524, 3.41, 16.2], [1.736, 5.804, 16.207], [-1.58, 8.064, 16.211], [3.318, 8.093, 16.234], [0.118, 10.415, 16.252], [2.537, 6.936, 18.188], [-0.737, 9.251, 18.188], [0.9, 4.621, 18.188], [-2.374, 6.936, 18.188], [0.082, 6.936, 18.188], [3.356, 4.621, 18.188], [1.719, 9.251, 18.188], [4.993, 6.936, 18.188], [0.9, 8.094, 20.181], [4.174, 5.779, 20.181], [-0.737, 5.779, 20.181], [2.537, 3.463, 20.181], [1.719, 5.778, 20.181], [-1.555, 8.094, 20.181], [3.356, 8.094, 20.181], [0.082, 10.409, 20.181]]}, "structure_relaxed_by_DFT": {"cell_angstrom": [[3.274, 4.63, 0.0], [-6.548, 4.63, 0.0], [0.0, 0.0, 25.681]], "elements": ["C", "C", "C", "Hf", "Hf", "Hf", "C", "C", "C", "Hf", "Hf", "Hf", "C", "C", "C", "Hf", "Hf", "Hf", "C", "C", "C", "Hf", "Hf", "Hf", "C", "C", "C", "Hf", "Hf", "Hf", "Al", "Al", "Al", "Al", "Co", "Co", "Co", "Co", "Al", "Al", "Al", "Al", "Co", "Co", "Co", "Co", "Al", "Al", "Al", "Al", "Co", "Co", "Co", "Co", "Al", "Al", "Al", "Al", "Co", "Co", "Co", "Co"], "positions_angstrom": [[-3.274, 6.945, 5.5], [0.0, 2.315, 5.5], [0.0, 6.945, 5.5], [-3.274, 4.631, 5.58], [-0.0, 0.001, 5.58], [-0.0, 4.631, 5.58], [-1.638, 4.631, 7.022], [-4.912, 4.631, 7.022], [1.637, 4.631, 7.022], [-1.637, 6.946, 7.056], [1.637, 2.316, 7.056], [-1.637, 2.316, 7.056], [-3.274, 6.945, 8.716], [0.0, 2.315, 8.716], [-3.274, 2.315, 8.716], [-3.274, 4.63, 8.716], [0.0, 0.0, 8.716], [0.0, 4.63, 8.716], [-1.635, 4.629, 10.361], [-4.892, 4.615, 10.37], [1.622, 4.647, 10.372], [-1.65, 6.965, 10.341], [1.639, 2.315, 10.299], [-1.618, 2.294, 10.343], [-3.315, 6.948, 11.971], [0.06, 2.311, 11.975], [-0.003, 6.946, 12.047], [-3.218, 4.621, 11.872], [0.003, 0.0, 11.907], [-0.053, 4.637, 11.878], [2.482, 6.974, 13.922], [-0.855, 9.345, 14.383], [0.942, 4.548, 14.368], [-2.416, 6.923, 13.905], [0.032, 6.946, 13.893], [3.32, 4.635, 14.396], [1.671, 9.264, 14.226], [4.927, 6.942, 13.037], [0.848, 8.086, 16.153], [4.148, 5.852, 16.2], [-0.763, 5.808, 16.15], [2.487, 3.414, 16.198], [1.7, 5.814, 16.201], [-1.615, 8.078, 16.206], [3.273, 8.106, 16.241], [0.088, 10.421, 16.247], [2.501, 6.947, 18.186], [-0.774, 9.262, 18.186], [0.864, 4.632, 18.186], [-2.41, 6.947, 18.186], [0.045, 6.947, 18.186], [3.319, 4.632, 18.186], [1.682, 9.262, 18.186], [4.956, 6.947, 18.186], [0.864, 8.104, 20.179], [4.138, 5.789, 20.179], [-0.774, 5.789, 20.179], [2.5, 3.474, 20.179], [1.682, 5.789, 20.179], [-1.592, 8.104, 20.179], [3.319, 8.104, 20.179], [0.045, 10.42, 20.179]]}, "notes_on_the_results": {"warnings": ["The first layer has been pulled out of shape. For 1 of its 4 Co, the nearest atom of the film's other layers is 3.44 Å away, against 2.45 Å as it was laid. Parting the film just behind that layer wasn't calculated.", "The film wasn't laid on the reconstruction whose surface energy is given, but on a costlier one. On the lower one its height, its structure and any barrier could differ a good deal."], "why_null": "Values of work_of_adhesion_J_per_m2, work_to_part_J_per_m2, work_to_part_before_sides_relax_J_per_m2, work_to_part_by_PET_MAD_J_per_m2, given_back_as_sides_relax_J_per_m2 and contact_angle_degrees that aren't known to be sound are left out."}, "run_times": ["search of a film's placings with PET-MAD (62 atoms): 34 s on 16 vCPUs (AMD EPYC).", "r²SCAN+rVV10 relaxation of a slab, 5 runs (30 to 62 atoms): 51 to 310 s each on 16 vCPUs (AMD EPYC, Intel Xeon)."]}